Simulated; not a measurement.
{"formula": "EuUO3", "space_group": "Pnma", "property": "refractive index and optical absorption", "method": {"name": "r²SCAN+U by independent particles, moved to HSE06's gap, without excitons, local fields, phonons or spin–orbit coupling", "program": "dft", "known_error": "In our test on PbTe, whose gap spin–orbit coupling nearly closes, this method falsely made it a solar cell of 28% efficiency."}, "notes": ["Spin–orbit coupling, which is left out, splits a partly filled f shell, and may change the gap and this spectrum markedly.", "The onsets share the error of HSE06's gap. In our tests on three rock-salt chalcogenides of divalent europium, HSE06's gap was 1 to 1.5 eV narrower than the measured one, and we have no test on its other compounds.", "The remaining notes are on the crystal's structure and ground state.", "r²SCAN can make the volume of a compound of divalent Eu 5% too small.", "The ground state's moments on uranium are the spins alone, without the orbital moments that spin–orbit coupling brings. The real moments on uranium, and their order, may be quite different, or they may vanish.", "r²SCAN puts europium's filled 4f states too high, so the real gap may be much wider than r²SCAN's.", "The ground state's two gaps alone don't show whether spin–orbit coupling has inverted the bands.", "With spin–orbit coupling a gap in r²SCAN+U is usually too narrow, unless the bands are inverted, so it needn't be nearer the real one than the gap without.", "r²SCAN+U can choose the wrong magnetic order, or give one to a crystal that really has none."], "caution": "Some of these results are doubtful; see the notes after them.", "structure": {"cell": {"a": 6.151, "b": 8.576, "c": 6.013}, "sites": [["Eu", "4c", 0.0494, 0.25, 0.4853], ["U", "4a", 0, 0, 0], ["O", "4c", 0.4473, 0.25, 0.6246], ["O", "8d", 0.1975, 0.5643, 0.6973]], "relaxed_in": "r²SCAN+U (U = 1 eV on uranium)", "starting_structure": "a calculated one from the Materials Project"}, "values": {"refractive_index_at_long_wavelengths": 2.27, "electronic_permittivity": 5.14, "refractive_index_at_589_nm": 2.73, "refractive_index_at_589_nm_by_polarisation": {"along a": 2.72, "along b": 2.73, "along c": 2.76}, "birefringence_at_long_wavelengths": 0.044, "birefringence_at_589_nm": 0.037, "abbe_number": null, "onset_of_direct_absorption_at_1_per_μm_eV": 2.12, "onset_above_band_gap_eV": 0.03, "onset_of_direct_absorption_at_10_per_μm_eV": 2.31, "direct_absorption_at_589_nm_per_μm": 0.42, "efficiency_of_an_ideal_solar_cell_0.5_μm_thick_by_direct_absorption_percent": 20.0}, "ground_state": {"method": "r²SCAN+U", "program": "dft", "energy_above_hull_meV_per_atom": 29, "magnetic_order": "ferromagnetic"}, "notes_on_the_results": {"notes": ["Spin–orbit coupling takes much of r²SCAN+U's gap, so this spectrum, which lacks it, may be far from the real one.", "Every transition is moved up by 1.67 eV, which makes the least direct gap 2.09 eV, as in HSE06. That is also its band gap.", "The transition across r²SCAN+U's least direct gap, at Γ, is weak: its Kane energy 2|p|²/m is 0.01 eV, as a mean over polarisations (0.04 along a, 0.00 along b and 0.00 along c). That is summed over the 5 transitions within about 0.03 eV of the lowest. No transition at that point up to 3.0 eV higher has a mean Kane energy of 1 eV.", "The polarisations' onsets lie close together: their spread, from where one reaches 1 per μm to where all do, is 0.03 eV.", "Up to 9 eV, the mean ε₂, smoothed by 0.1 eV, has peaks of 3.8 at 2.6 eV and 2.1 at 4.0 eV.", "Light of 589 nm lies above the direct gap, so the index there is the real part of a complex one, which we haven't tested and which can change fast with the wavelength. The mean index rises by 0.1185 from 656 to 486 nm, for an Abbe number of 14.7, which doesn't count, since the crystal absorbs at or near those wavelengths.", "Sunlight (AM1.5G) offers 12.6 mA/cm² above the band gap of 2.09 eV, of which a film 500 nm thick on a mirror, with no reflection at its front, absorbs 12.1. With only the radiative loss of a perfect absorber with that gap, a film's efficiency would be 20.0%. That is as uncertain as the absorption near the edge.", "The shift exceeds the gap that it corrects, so the strength of the absorption near the edge is uncertain. Where that absorption is strong, the index is uncertain too, even at long wavelengths. In a magnet one shift for all transitions is crude, and those within an ion's own shell, which colour many such crystals, are missing. With uranium, spin–orbit coupling could lower the edge by anything from almost nothing to about 1.2 eV, and no value from this spectrum is corrected for that. If p, d or f levels of uranium form a band edge, spin–orbit coupling mixes them, which can brighten a weak or forbidden transition, though not one that parity forbids. r²SCAN+U misplaces the f levels of Eu and uranium, so the transitions from or to them are unreliable."]}, "run_times": {"this_property": ["HSE06 single point with band energies, with its SCF unconverged (20 atoms, 24 k-points, bands at 4 k-points, spin-polarised): 3.6 min on 16 vCPUs (Intel Xeon).", "HSE06 single point with band energies, 2 runs (20 atoms, 24 k-points, bands at 4 k-points, spin-polarised): 28 to 43 min each on 16 vCPUs (Intel Xeon).", "PBEsol+U single point, 2 runs (20 atoms, 8 k-points, spin-polarised): 47 s to 5.8 min each on 4 vCPUs (Intel Xeon).", "PBEsol+U search for the lowest filling of the orbitals (20 atoms, 8 k-points, spin-polarised, light settings): 9.1 min on 4 vCPUs (Intel Xeon).", "r²SCAN+U single point with independent-particle optics, 2 runs (20 atoms, 144 k-points, spin-polarised): 3.2 min (1 k-point for the optics, 120 empty bands) and 22 min (162 empty bands, k·p interpolation between the k-points) on 16 vCPUs (Intel Xeon).", "Together these used 28 vCPU-hours."]}}